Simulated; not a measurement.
{"material": "amorphous SiO₂/largely crystalline HfO₂ with an oxide layer of 75% B and 25% Lu", "family": "dipole layers between amorphous silica and largely crystalline hafnia", "design": {"dopant": "Lu", "codopant": "B", "share": 75}, "added_cations_1e14_per_cm2": {"B": 5.44, "Lu": 1.81}, "method": "Learned potentials made this structure. NEP89 quenched the two films, and PET-MAD relaxed them, and then, with every mass set to 25 u, melted the middle of the stack at 5000 K, held it at 3200 K for 4.5 ps, cooled it to 1400 K in 9 ps and then to 100 K, and relaxed it. r²SCAN at 500 eV (PAW, Γ point, dipole correction) then relaxed it for up to 12 steps, towards 0.12 eV/Å. Atoms tagged 0 stayed where the potentials put them, and those tagged 2 moved as one body. The undoped stacks' and crystalline oxides' values were calculated beforehand in the DFT code, with the same PAW files. A threshold shift is the vacuum step of a blank, which is the same stack with a layer of HfO₂, less this stack's.", "check_against_measurements": "This method missed its check: for six elements, differences between mean shifts were 0.32 V off, where 0.25 was allowed and predicting no change gives 0.44. That supports a large change's direction, and not its size. The other quantities are unchecked. No measured shift was compared for B. No measured shift was compared for Lu.", "limits": "There is no silicon channel, gate metal or fixed charge, and the layer was put at the interface by hand. The potentials have no explicit long-range electrostatics. PET-MAD's energies favour large dipoles more than r²SCAN's do, so it probably exaggerates differences between layers. The slab's free faces can set its gap. The melt's height is fixed by an assumed volume for each oxide, which the added thickness mostly repeats.", "note": "This is one small glass. Its step scatters from glass to glass by 0.6 to 1.2 V, depending on the layer, so only the mean of many is a prediction. A state's shares are as the DFT code divides it among the atoms, and another division would give other shares.", "zero_of_the_shifts": "The blank only adds HfO₂ to HfO₂, which should shift nothing, yet its vacuum step lies 0.26 ± 0.05 V from that of the stack with no layer, for an unknown cause. So the zero of these shifts is unsure by about that much, and those from the blank were mostly more negative than the measured ones. This layer's mean shift is negative from the blank and positive from the stack with no layer, so the calculation doesn't show which way it moves a threshold.", "threshold_shift_of_all_cells_V": {"mean": -0.133, "standard_error": 0.079, "cells": 128, "mean_from_the_stack_with_no_layer": 0.132}, "r2SCAN": {"vacuum_step_hafnia_less_silica_eV": -3.389, "slab_gap_eV": 2.481, "highest_filled_state_shares": {"O": 0.89, "Si": 0.03, "Hf": 0.0, "B": 0.0, "Lu": 0.08}, "lowest_empty_state_shares": {"O": 0.4, "Si": 0.0, "Hf": 0.58, "B": 0.02, "Lu": 0.0}, "threshold_shift_V": 1.744, "largest_force_left_eV_per_angstrom": 0.17, "dopants": {"B": {"effective_coordination_number": 2.9, "oxygen_bond_angstrom": 1.368, "share_of_its_oxygens_on_Si": 0.19, "share_of_its_oxygens_on_Hf": 0.62}, "Lu": {"effective_coordination_number": 4.2, "oxygen_bond_angstrom": 2.121, "share_of_its_oxygens_on_Si": 0.3, "share_of_its_oxygens_on_Hf": 0.5}}, "Si_O_Si_bridges": 45, "oxygens_on_one_Si": 6, "O_O_bonds": 0}, "structure_from_the_learned_potentials": {"cell_angstrom": [10.5, 10.5, 29.0], "elements": "O O O O O O Si Si Si O O O Si O Si Si Si Si O O O O O Si O O O Si O O Si O O O Si O O O Si O O Si O O O O O Si Si O Si O O O O O Si O O Si O Si O Si Si Si O O Si O O O O Hf Hf O Hf Hf O O Hf O O O Hf O O O O O O O Hf O Hf O O O O O Hf Hf O O O Hf Hf Hf O Hf O Hf O O O Hf O Hf O O O O O Hf O O O O O Hf O O Hf O Hf O O O Hf O O Hf Hf O B B Lu O O O O B O B O O O Lu O O B B O O", "tags": "11001100000011010001100001110101101101101100000100001011100001010101011112222112122221212122212121222122211211112112121221211112221211111111221211111111111111111111", "positions_angstrom": [[0.661, 5.482, 12.195], [3.005, 5.701, 10.925], [2.245, 6.961, 6.099], [9.739, 0.756, 5.312], [0.594, 1.139, 11.132], [7.012, 10.257, 10.272], [4.377, 3.445, 6.88], [8.325, 4.834, 6.66], [2.793, 5.748, 7.027], [3.972, 4.904, 6.248], [1.731, 2.239, 8.95], [9.006, 8.667, 5.64], [4.226, 9.158, 11.508], [3.156, 9.609, 12.744], [6.05, 4.673, 8.888], [7.59, 0.445, 11.628], [5.438, 9.182, 6.716], [8.047, 7.608, 6.437], [8.058, 1.578, 7.083], [2.379, 2.85, 11.568], [3.71, 8.051, 10.432], [2.16, 9.079, 7.849], [0.265, 2.458, 6.889], [9.608, 6.411, 8.671], [4.755, 3.789, 8.44], [7.071, 3.981, 9.907], [2.314, 7.212, 13.133], [0.049, 10.144, 11.332], [3.973, 8.956, 6.041], [8.732, 4.386, 11.995], [6.451, 1.424, 6.96], [7.817, 2.033, 11.357], [2.88, 4.655, 13.345], [10.213, 9.863, 7.519], [10.038, 4.891, 11.212], [0.157, 3.662, 10.365], [1.187, 9.284, 5.442], [5.426, 5.981, 9.657], [2.418, 3.09, 13.177], [9.506, 5.06, 7.773], [9.513, 6.063, 10.221], [2.251, 5.79, 12.366], [5.422, 9.258, 8.359], [1.712, 4.614, 7.499], [3.032, 2.526, 6.766], [6.487, 8.022, 6.31], [5.645, 2.652, 6.248], [3.903, 6.557, 9.859], [9.346, 2.083, 6.222], [3.34, 6.514, 8.339], [2.411, 8.58, 6.313], [6.914, 4.845, 7.507], [5.425, 8.594, 12.354], [8.411, 7.38, 8.046], [0.47, 9.39, 9.976], [9.018, 10.206, 11.721], [1.238, 2.459, 10.49], [0.404, 7.352, 8.442], [8.251, 6.157, 5.723], [1.647, 2.975, 7.521], [6.047, 0.08, 6.157], [1.902, 8.76, 13.365], [5.942, 1.275, 8.493], [7.435, 3.577, 11.426], [10.173, 9.781, 5.898], [5.672, 10.461, 9.426], [8.738, 3.546, 5.739], [4.467, 10.475, 10.532], [0.667, 8.96, 8.463], [6.218, 4.074, 12.375], [0.631, 9.267, 12.553], [1.034, 2.874, 13.972], [2.253, 9.372, 19.959], [2.139, 4.396, 22.156], [9.136, 4.39, 22.162], [0.387, 0.255, 21.864], [0.392, 6.98, 23.257], [7.379, 8.092, 19.453], [5.698, 1.549, 20.028], [7.39, 5.505, 21.877], [7.082, 2.684, 16.028], [7.39, 0.256, 21.871], [5.641, 5.836, 23.688], [0.371, 2.976, 21.673], [3.888, 1.727, 23.257], [2.541, 3.916, 16.513], [2.137, 0.587, 23.674], [9.049, 2.198, 16.4], [5.636, 3.024, 23.641], [1.131, 8.677, 17.314], [2.147, 8.28, 23.62], [3.906, 8.229, 21.669], [0.383, 1.728, 23.256], [8.87, 4.191, 19.972], [3.897, 6.982, 23.256], [1.793, 6.856, 19.431], [9.143, 8.277, 23.634], [4.39, 3.862, 17.854], [2.143, 5.84, 23.68], [2.13, 3.026, 23.623], [5.642, 9.641, 22.152], [0.467, 8.347, 19.513], [9.139, 0.582, 23.682], [3.892, 0.256, 21.862], [5.647, 8.278, 23.632], [7.363, 2.737, 19.524], [5.466, 0.16, 18.489], [5.642, 4.391, 22.165], [5.635, 5.676, 16.169], [4.127, 2.846, 19.67], [0.265, 4.913, 17.509], [5.735, 5.554, 18.098], [5.634, 0.581, 23.68], [8.826, 1.312, 19.235], [9.38, 7.081, 19.442], [7.386, 1.728, 23.264], [7.167, 0.678, 15.503], [9.138, 9.641, 22.155], [3.969, 9.282, 17.969], [9.145, 5.834, 23.686], [3.896, 2.977, 21.676], [1.516, 8.918, 14.967], [3.894, 5.504, 21.872], [2.187, 10.466, 17.907], [3.612, 1.273, 18.55], [6.667, 1.659, 17.797], [3.806, 6.387, 18.1], [9.13, 3.025, 23.64], [7.384, 2.974, 21.679], [2.14, 9.646, 22.149], [9.105, 9.552, 20.032], [0.388, 5.502, 21.871], [3.832, 7.934, 19.488], [0.295, 0.023, 18.865], [8.502, 0.216, 16.773], [7.425, 4.059, 17.782], [1.498, 1.162, 16.604], [6.052, 7.852, 15.27], [2.183, 5.2, 18.256], [5.728, 4.164, 19.939], [0.386, 8.227, 21.671], [7.394, 6.982, 23.263], [9.027, 5.338, 18.418], [7.396, 8.226, 21.674], [9.587, 0.246, 19.438], [4.109, 1.639, 14.95], [5.67, 9.596, 14.167], [7.11, 3.876, 14.538], [6.772, 0.329, 12.963], [4.361, 0.409, 15.353], [4.632, 2.72, 15.835], [0.64, 9.031, 16.02], [6.051, 5.911, 13.867], [5.926, 6.536, 15.109], [9.861, 9.527, 15.973], [2.418, 4.055, 19.823], [5.628, 9.375, 20.02], [0.605, 2.887, 15.935], [7.27, 9.549, 18.007], [5.674, 6.965, 19.643], [6.441, 4.649, 13.601], [3.83, 3.495, 16.632], [7.495, 6.635, 17.994], [3.523, 2.076, 13.819]]}, "structure_after_r2SCAN": {"cell_angstrom": [10.5, 10.5, 29.0], "elements": "O O O O O O Si Si Si O O O Si O Si Si Si Si O O O O O Si O O O Si O O Si O O O Si O O O Si O O Si O O O O O Si Si O Si O O O O O Si O O Si O Si O Si Si Si O O Si O O O O Hf Hf O Hf Hf O O Hf O O O Hf O O O O O O O Hf O Hf O O O O O Hf Hf O O O Hf Hf Hf O Hf O Hf O O O Hf O Hf O O O O O Hf O O O O O Hf O O Hf O Hf O O O Hf O O Hf Hf O B B Lu O O O O B O B O O O Lu O O B B O O", "tags": "11001100000011010001100001110101101101101100000100001011100001010101011112222112122221212122212121222122211211112112121221211112221211111111221211111111111111111111", "positions_angstrom": [[0.754, 5.478, 12.238], [3.031, 5.662, 10.841], [2.245, 6.961, 6.099], [9.739, 0.756, 5.312], [0.722, 1.104, 11.206], [7.164, 10.224, 10.172], [4.377, 3.445, 6.88], [8.325, 4.834, 6.66], [2.793, 5.748, 7.027], [3.972, 4.904, 6.248], [1.731, 2.239, 8.95], [9.006, 8.667, 5.64], [4.393, 9.15, 11.49], [3.263, 9.609, 12.612], [6.05, 4.673, 8.888], [7.764, 0.473, 11.484], [5.438, 9.182, 6.716], [8.047, 7.608, 6.437], [8.058, 1.578, 7.083], [2.624, 2.742, 11.48], [3.838, 8.029, 10.454], [2.16, 9.079, 7.849], [0.265, 2.458, 6.889], [9.608, 6.411, 8.671], [4.755, 3.789, 8.44], [7.077, 3.991, 9.91], [2.493, 7.157, 13.053], [0.169, 10.103, 11.377], [3.973, 8.956, 6.041], [8.836, 4.36, 11.963], [6.451, 1.424, 6.96], [8.128, 2.006, 11.09], [3.065, 4.6, 13.244], [10.213, 9.863, 7.519], [10.154, 4.889, 11.217], [0.317, 3.643, 10.454], [1.187, 9.284, 5.442], [5.467, 5.99, 9.647], [2.777, 2.996, 13.069], [9.506, 5.06, 7.773], [9.603, 6.039, 10.224], [2.362, 5.734, 12.308], [5.422, 9.258, 8.359], [1.712, 4.614, 7.499], [3.032, 2.526, 6.766], [6.487, 8.022, 6.31], [5.645, 2.652, 6.248], [3.948, 6.558, 9.825], [9.346, 2.083, 6.222], [3.34, 6.514, 8.339], [2.411, 8.58, 6.313], [6.914, 4.845, 7.507], [5.601, 8.587, 12.343], [8.411, 7.38, 8.046], [0.542, 9.371, 10.0], [9.125, 10.147, 11.757], [1.359, 2.408, 10.51], [0.404, 7.352, 8.442], [8.251, 6.157, 5.723], [1.647, 2.975, 7.521], [6.047, 0.08, 6.157], [2.115, 8.707, 13.28], [5.942, 1.275, 8.493], [7.601, 3.491, 11.335], [10.173, 9.781, 5.898], [5.771, 10.446, 9.399], [8.738, 3.546, 5.739], [4.63, 10.475, 10.552], [0.667, 8.96, 8.463], [6.466, 3.782, 12.466], [0.748, 9.232, 12.63], [1.458, 2.668, 13.938], [3.076, 9.088, 19.845], [2.958, 4.114, 22.019], [9.955, 4.108, 22.025], [1.206, -0.028, 21.727], [1.211, 6.697, 23.12], [8.171, 7.839, 19.307], [6.498, 1.304, 19.899], [8.209, 5.223, 21.74], [7.744, 2.467, 15.829], [8.209, -0.026, 21.734], [6.46, 5.553, 23.551], [1.19, 2.694, 21.536], [4.707, 1.444, 23.12], [3.31, 3.647, 16.462], [2.956, 0.304, 23.537], [9.704, 1.988, 16.23], [6.455, 2.742, 23.505], [1.833, 8.434, 17.273], [2.966, 7.997, 23.483], [4.725, 7.946, 21.532], [1.202, 1.445, 23.119], [9.662, 3.929, 19.827], [4.716, 6.699, 23.12], [2.579, 6.604, 19.331], [9.962, 7.994, 23.497], [5.268, 3.565, 17.692], [2.962, 5.557, 23.543], [2.949, 2.744, 23.486], [6.461, 9.359, 22.016], [1.266, 8.105, 19.372], [9.958, 0.299, 23.545], [4.71, -0.026, 21.725], [6.466, 7.995, 23.495], [8.149, 2.495, 19.36], [6.223, -0.099, 18.404], [6.461, 4.108, 22.028], [6.359, 5.619, 16.053], [4.927, 2.61, 19.525], [1.021, 4.67, 17.396], [6.522, 5.328, 17.924], [6.452, 0.299, 23.543], [9.603, 1.035, 18.984], [10.173, 6.827, 19.324], [8.205, 1.445, 23.127], [7.798, 0.438, 15.34], [9.957, 9.358, 22.018], [4.759, 9.023, 17.836], [9.964, 5.552, 23.549], [4.715, 2.695, 21.539], [2.006, 8.81, 14.932], [4.713, 5.221, 21.735], [2.96, 10.237, 17.752], [4.369, 1.028, 18.444], [7.422, 1.399, 17.644], [4.568, 6.096, 18.002], [9.948, 2.742, 23.503], [8.203, 2.692, 21.542], [2.959, 9.363, 22.012], [9.911, 9.318, 19.869], [1.207, 5.22, 21.734], [4.614, 7.664, 19.351], [1.185, -0.159, 18.877], [9.108, 0.049, 16.682], [8.179, 3.828, 17.644], [2.154, 0.937, 16.55], [6.833, 7.756, 15.096], [2.928, 4.962, 18.152], [6.533, 3.899, 19.826], [1.205, 7.945, 21.534], [8.213, 6.699, 23.127], [9.793, 5.102, 18.28], [8.215, 7.943, 21.537], [10.414, 0.012, 19.278], [4.653, 1.528, 14.717], [6.246, 9.521, 14.053], [7.729, 3.77, 14.456], [6.881, 0.537, 12.795], [4.819, 0.275, 15.111], [5.35, 2.52, 15.618], [1.224, 8.813, 16.031], [6.64, 5.778, 13.74], [6.635, 6.451, 14.956], [10.432, 9.23, 16.101], [3.225, 3.809, 19.701], [6.405, 9.114, 19.917], [1.265, 2.696, 15.922], [7.971, 9.303, 17.908], [6.469, 6.717, 19.488], [6.943, 4.477, 13.548], [4.607, 3.247, 16.505], [8.289, 6.41, 17.853], [3.982, 2.096, 13.707]]}, "run_times": ["melt and quench of 2 cells with the learned potential PET-MAD, 64 runs (164 atoms): 1,990 to 3,538 s each on 4 vCPUs (AMD EPYC, Intel Xeon).", "r²SCAN relaxation, 128 runs (164 atoms): 103 to 1,039 s each on 16 vCPUs (AMD EPYC, Intel Xeon).", "HSE06 single point, 4 runs (164 atoms): 439 to 869 s each on 16 vCPUs (AMD EPYC, Intel Xeon)."]}